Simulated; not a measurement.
{"material": "amorphous Si₇₅Al₁₅Zr₁₀ oxide", "family": "silicate glasses and oxynitrides", "design": {"base": "Si", "second": "Al", "second_percent": 15, "third": "Zr", "third_percent": 10, "fourth": null, "fourth_percent": 0, "nitrogen": 0}, "nominal_atomic_percent": {"Al": 5.13, "O": 65.81, "Si": 25.64, "Zr": 3.42}, "method": "One cell of this glass, which learned potentials quenched from the melt and DFT then relaxed. One cell's values scatter about the glass's. Springs kept the hot anions from pairing. So fast a quench leaves more disorder than a real glass has, and the composition may really crystallise or unmix. VASP then calculated the cells in r²SCAN+rVV10 at one k-point, without spin. A cell counts as relaxed if no force is over 0.15 eV/Å. A learned potential proposes how the ions follow a strain or a field, and directions in which it slides are pinned. That can leave one cell's modulus a fifth too high. The moduli are Voigt's averages, an upper bound. Neighbours are counted within 1.32 times the cation's usual distance to its three nearest anions, and their means are over the cations. The mean bond length averages each kind of bond's median. The formation energy is from the elements' crystals and molecules, whose runs had their own cutoff and k-meshes, with no correction. The electrons' responses are plain r²SCAN's. The spectrum is of independent electrons on a finer mesh, with the empty bands raised by HSE06's shift. Tauc's line is fitted where α is 30,000 to 200,000 per cm, and no gap is given where it ends well below the cells' lowest transitions. The index is at 633 nm, from ε∞ in a finite field, with that spectrum's dispersion.", "check_against_measurements": {"summary": "Against measurements on dense films and bulk glasses of oxides and oxynitrides, this method's mean error, and its root-mean-square error in a change, were: density 1% low and 5% (45 cases); Young's modulus 18% low and 21% (29 cases); index 1% high and 3% (34 cases); dielectric constant κ 3% low and 37% (76 cases); Tauc gap 13% low and 23% (31 cases, and 1 with no value). Over amorphous materials of all sorts, they were 1% high and 2% for 50 bond lengths, and 1% high and 13% for 53 coordination numbers. No formation energy or thermal conductivity was compared.", "properties": {"density": {"bar": "met", "least_change_taken_as_resolved": "12%"}, "Young's modulus": {"bar": "missed, with an error in a change of 21% (23% among films), against a bar of 11% and 64% for predicting no change", "least_change_taken_as_resolved": "26%"}, "refractive index": {"bar": "missed, with an error in a change of 4.1% among films, against a bar of 3.5% and 19% for predicting no change", "least_change_taken_as_resolved": "7%"}, "dielectric constant κ": {"bar": "missed, with an error in a change of 37% (45% among films), against a bar of 15% and 90% for predicting no change", "least_change_taken_as_resolved": "45%"}, "Tauc gap": {"bar": "missed, with an error in a change of 23%, against a bar of 9% and 39% for predicting no change", "least_change_taken_as_resolved": "26%"}, "mean bond length": {"bar": "missed, with an error in a change of 2.7% among films, against a bar of 2% and 22% for predicting no change", "least_change_taken_as_resolved": "4%"}, "mean coordination number": {"bar": "missed, with an error in a change of 13% (15% among films), against a bar of 10% and 69% for predicting no change", "least_change_taken_as_resolved": "17%"}}}, "atoms_in_the_cell": {"Al": 6, "O": 67, "Si": 26, "Zr": 3}, "density_g_per_cm3": 2.77, "youngs_modulus_gpa": 98.848, "mean_coordination": 4.2, "mean_bond_length_angstrom": 1.698, "formation_energy_ev_per_atom": -3.056, "static_dielectric_constant": 5.422, "refractive_index": 1.588, "tauc_gap_ev": 6.237, "bulk_modulus_gpa": 56.818, "shear_modulus_gpa": 40.845, "electronic_dielectric_constant": 2.488, "hse06_gap_between_levels_at_gamma_ev": 5.989, "failures": [], "structure_from_the_learned_potential": {"cubic_cell_side_angstrom": 11.064, "positions_angstrom": {"Al": [[9.678, 0.101, 7.966], [9.722, 8.876, 9.507], [3.49, 0.559, 11.015], [1.535, 10.4, 8.526], [7.855, 6.154, 8.723], [7.202, 5.475, 5.806]], "O": [[10.618, 1.78, 7.688], [10.6, 8.763, 4.936], [2.791, 5.394, 5.76], [6.833, 8.871, 6.444], [6.468, 2.011, 2.982], [1.96, 2.861, 7.717], [3.723, 3.897, 1.283], [6.76, 8.277, 10.898], [7.046, 9.957, 1.942], [4.403, 1.761, 7.762], [10.87, 8.208, 10.648], [8.32, 9.245, 4.297], [4.208, 4.348, 7.633], [7.965, 5.175, 7.3], [3.528, 3.203, 9.823], [5.947, 3.969, 10.847], [2.873, 2.379, 3.481], [4.765, 1.693, 0.331], [2.204, 4.782, 3.202], [7.067, 0.75, 0.026], [9.478, 10.861, 6.248], [4.482, 8.205, 1.902], [6.511, 0.314, 7.137], [8.358, 9.844, 8.387], [3.718, 6.695, 3.785], [2.066, 0.381, 9.895], [3.472, 9.128, 4.306], [0.324, 2.171, 10.758], [2.014, 0.116, 4.171], [1.009, 6.797, 4.364], [5.901, 8.225, 4.044], [9.436, 7.221, 8.706], [11.052, 8.337, 2.184], [9.837, 0.099, 3.69], [9.153, 2.727, 3.266], [0.924, 2.184, 5.34], [4.391, 10.214, 0.328], [2.336, 1.099, 1.133], [4.316, 7.794, 10.367], [6.356, 7.015, 8.656], [4.291, 0.213, 5.639], [3.692, 6.936, 7.612], [9.331, 1.031, 1.271], [10.68, 6.589, 6.548], [5.83, 2.369, 5.582], [8.555, 3.215, 10.516], [9.269, 0.911, 9.578], [10.519, 4.774, 8.687], [10.863, 10.0, 8.634], [2.19, 8.701, 0.712], [0.401, 1.796, 2.762], [5.722, 9.499, 8.788], [9.53, 5.402, 3.251], [4.806, 3.973, 3.665], [1.621, 0.304, 7.102], [4.484, 0.055, 3.027], [7.704, 4.354, 1.684], [7.947, 6.874, 4.948], [1.68, 8.253, 6.509], [2.557, 9.051, 8.755], [8.403, 7.745, 1.792], [8.796, 9.797, 11.021], [1.165, 6.761, 8.592], [7.916, 5.654, 10.381], [0.312, 10.556, 0.617], [7.326, 4.189, 4.345], [5.5, 5.815, 5.918]], "Si": [[8.504, 4.185, 3.066], [4.403, 8.1, 3.495], [4.531, 3.274, 0.034], [3.79, 8.705, 0.542], [6.86, 9.887, 7.712], [0.572, 8.919, 0.778], [1.09, 0.843, 0.184], [7.167, 8.3, 4.995], [9.586, 10.119, 4.878], [0.489, 7.632, 5.67], [2.321, 7.714, 7.94], [4.123, 5.655, 6.703], [5.745, 8.094, 9.643], [9.9, 1.4, 2.728], [1.037, 1.77, 6.907], [3.572, 10.736, 4.279], [8.602, 0.439, 10.997], [6.045, 3.045, 4.128], [10.732, 6.284, 8.173], [2.409, 5.94, 4.292], [1.52, 1.629, 3.918], [5.256, 1.152, 6.518], [7.526, 4.317, 0.058], [3.409, 3.752, 2.855], [7.703, 8.915, 0.933], [3.502, 3.042, 8.208]], "Zr": [[9.653, 7.396, 3.21], [10.161, 2.944, 9.438], [5.927, 0.507, 1.727]]}}, "structure_relaxed_by_dft": {"cubic_cell_side_angstrom": 11.029, "positions_angstrom": {"Al": [[9.63, 0.1, 7.93], [9.688, 8.849, 9.475], [3.478, 0.587, 10.945], [1.525, 10.391, 8.495], [7.865, 6.114, 8.7], [7.205, 5.428, 5.801]], "O": [[10.571, 1.776, 7.654], [10.575, 8.756, 4.938], [2.798, 5.429, 5.748], [6.796, 8.847, 6.406], [6.447, 1.997, 2.979], [1.944, 2.884, 7.667], [3.699, 3.905, 1.295], [6.728, 8.234, 10.868], [7.037, 9.925, 1.947], [4.373, 1.768, 7.751], [10.831, 8.179, 10.62], [8.302, 9.182, 4.268], [4.2, 4.363, 7.619], [7.962, 5.102, 7.297], [3.496, 3.222, 9.798], [5.915, 4.014, 10.817], [2.881, 2.336, 3.481], [4.75, 1.715, 0.334], [2.156, 4.72, 3.228], [7.002, 0.71, 11.012], [9.395, 10.842, 6.219], [4.487, 8.216, 1.877], [6.482, 0.316, 7.135], [8.326, 9.794, 8.365], [3.693, 6.638, 3.683], [2.039, 0.423, 9.849], [3.498, 9.056, 4.334], [0.29, 2.189, 10.749], [1.993, 0.076, 4.147], [1.015, 6.803, 4.34], [5.91, 8.121, 3.998], [9.418, 7.198, 8.67], [11.015, 8.346, 2.202], [9.791, 0.085, 3.657], [9.134, 2.715, 3.273], [0.894, 2.172, 5.297], [4.367, 10.193, 0.273], [2.344, 1.104, 1.125], [4.292, 7.733, 10.333], [6.35, 6.946, 8.635], [4.269, 0.22, 5.622], [3.724, 6.963, 7.589], [9.261, 1.034, 1.256], [10.678, 6.574, 6.526], [5.822, 2.372, 5.59], [8.488, 3.179, 10.494], [9.223, 0.907, 9.53], [10.512, 4.762, 8.667], [10.826, 9.973, 8.597], [2.177, 8.679, 0.718], [0.402, 1.767, 2.718], [5.69, 9.432, 8.752], [9.526, 5.381, 3.262], [4.788, 3.965, 3.673], [1.616, 0.316, 7.063], [4.459, 0.013, 3.004], [7.671, 4.346, 1.7], [7.958, 6.83, 4.969], [1.692, 8.267, 6.5], [2.565, 9.06, 8.752], [8.38, 7.692, 1.788], [8.769, 9.755, 10.981], [1.197, 6.755, 8.571], [7.947, 5.645, 10.366], [0.299, 10.539, 0.615], [7.312, 4.169, 4.347], [5.513, 5.807, 5.896]], "Si": [[8.486, 4.173, 3.074], [4.404, 8.046, 3.463], [4.507, 3.296, 0.04], [3.772, 8.686, 0.519], [6.83, 9.846, 7.689], [0.563, 8.902, 0.785], [1.079, 0.865, 0.193], [7.148, 8.241, 4.977], [9.546, 10.089, 4.858], [0.51, 7.632, 5.655], [2.346, 7.726, 7.925], [4.136, 5.671, 6.686], [5.722, 8.031, 9.608], [9.859, 1.39, 2.703], [1.022, 1.781, 6.871], [3.558, 10.67, 4.274], [8.547, 0.429, 10.944], [6.028, 3.034, 4.127], [10.729, 6.272, 8.15], [2.394, 5.918, 4.266], [1.511, 1.597, 3.889], [5.231, 1.154, 6.513], [7.5, 4.318, 0.074], [3.39, 3.726, 2.865], [7.681, 8.871, 0.933], [3.48, 3.06, 8.182]], "Zr": [[9.626, 7.379, 3.221], [10.099, 2.936, 9.407], [5.897, 0.497, 1.716]]}}, "run_times": ["melt and quench on the learned potential PET-MAD-S 1.6 (with VASP's single points, to correct its pressure), 6 runs (97 to 102 atoms): 4,886 to 8,638 s each on 4 vCPUs (AMD EPYC).", "r²SCAN+rVV10 relaxation in VASP, 6 runs (97 to 102 atoms): 337 to 609 s each on 16 vCPUs (AMD EPYC, Intel Xeon).", "r²SCAN response to a field in VASP, 4 runs (97 to 102 atoms): 1,693 to 2,090 s each on 16 vCPUs (AMD EPYC).", "r²SCAN response to a field in VASP (again, by damped steps, as the Born charges had missed their sum rule), 2 runs (100 to 102 atoms): 2,431 to 2,758 s each on 16 vCPUs (AMD EPYC).", "r²SCAN+rVV10 force constants in VASP, 4 runs (97 to 102 atoms): 463 to 826 s each on 16 vCPUs (AMD EPYC).", "r²SCAN+rVV10 elastic constants in VASP, 6 runs (97 to 102 atoms): 742 to 1,256 s each on 16 vCPUs (AMD EPYC, Intel Xeon).", "HSE06 levels in VASP, 4 runs (97 to 102 atoms): 135 to 471 s each on 16 vCPUs (AMD EPYC).", "r²SCAN optical spectrum in VASP, 4 runs (97 to 102 atoms): 472 to 677 s each on 16 vCPUs (AMD EPYC, Intel Xeon)."]}